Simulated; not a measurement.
{"formula": "LiZnPO4", "space_group": "Cc", "property": "the electronic and static permittivities, Born charges and optical vibrations at Γ", "method": {"name": "the dielectric response, starting from the crystal as relaxed in PBEsol", "program": "our DFT code", "run_in": "PBEsol", "as_run": ["Our DFT code calculated the response to a field and the vibrations at Γ by perturbation theory in PBEsol, for the relaxed crystal."], "by_quantity": ["birefringence: PBEsol, of the electrons alone, at long wavelengths; in size", "refractive index: PBEsol, of the electrons alone, at long wavelengths"], "in_general": "Perturbation theory gives the electronic permittivity and, except in most magnets, the Born charges. Where it can't take the ground state's functional, another stands in. Harmonic vibrations give the ions' part. Against measurements, r²SCAN's electronic permittivity was typically 5% off (HSE06's 2%), at worst 31% high or 66% low, and the top frequency 3%. Across 120 crystals, r²SCAN's static permittivity was typically 4% off below 20, and 21% above. Our DFT code gives the electrons' response and force constants. A repeat uses VASP. Our own scripts take slopes where runs give only forces or Berry phases, impose symmetry and sum rules, find the modes, and apply Gonze and Lee's formulas."}, "notes": ["Our DFT code calculated the response to a field and the vibrations at Γ by perturbation theory in PBEsol, for the relaxed crystal."], "values": {"electronic_permittivity": 2.71, "static_permittivity": 5.9, "refractive_index": 1.647, "birefringence": 0.012, "lowest_optical_vibration_at_Γ_in_cm⁻¹": 48, "highest_vibration_at_Γ_without_the_longitudinal_shift_in_cm⁻¹": 1103, "highest_vibration_at_Γ_with_the_longitudinal_shift_in_cm⁻¹": 1113}, "structure": {"cell": {"a": 17.267, "b": 9.754, "c": 17.144, "beta": 111.02}, "sites": [["Li", "4a", 0, 0.0307, 0], ["Li", "4a", 0.0273, 0.44, 0.4979], ["Li", "4a", 0.0345, 0.3184, 0.7479], ["Li", "4a", 0.0658, 0.2131, 0.2495], ["Li", "4a", 0.2466, 0.2836, 0.9984], ["Li", "4a", 0.2807, 0.1936, 0.4983], ["Li", "4a", 0.285, 0.0691, 0.7486], ["Li", "4a", 0.3151, 0.4622, 0.2495], ["Zn", "4a", 0.1216, 0.2149, 0.6228], ["Zn", "4a", 0.1536, 0.3154, 0.123], ["Zn", "4a", 0.1604, 0.4391, 0.3729], ["Zn", "4a", 0.1856, 0.0323, 0.8721], ["Zn", "4a", 0.3721, 0.0343, 0.1224], ["Zn", "4a", 0.4029, 0.432, 0.6234], ["Zn", "4a", 0.4081, 0.3083, 0.8727], ["Zn", "4a", 0.4385, 0.216, 0.3731], ["P", "4a", 0.1896, 0.0301, 0.0605], ["P", "4a", 0.2168, 0.4395, 0.5617], ["P", "4a", 0.2193, 0.3098, 0.81], ["P", "4a", 0.2491, 0.2177, 0.3114], ["P", "4a", 0.4374, 0.2813, 0.0602], ["P", "4a", 0.4684, 0.19, 0.5621], ["P", "4a", 0.471, 0.0603, 0.8098], ["P", "4a", 0.4973, 0.4691, 0.3115], ["O", "4a", 0.0102, 0.1875, 0.8247], ["O", "4a", 0.0161, 0.2527, 0.6372], ["O", "4a", 0.0447, 0.4039, 0.0773], ["O", "4a", 0.0505, 0.3532, 0.3259], ["O", "4a", 0.0753, 0.0301, 0.3001], ["O", "4a", 0.1125, 0.0341, 0.572], ["O", "4a", 0.1385, 0.3512, 0.5478], ["O", "4a", 0.1451, 0.4089, 0.7934], ["O", "4a", 0.1707, 0.2522, 0.2344], ["O", "4a", 0.1747, 0.1863, 0.0462], ["O", "4a", 0.2, 0.4712, 0.9823], ["O", "4a", 0.2071, 0.0323, 0.4854], ["O", "4a", 0.2035, 0.2128, 0.7343], ["O", "4a", 0.2296, 0.218, 0.8871], ["O", "4a", 0.2346, 0.4623, 0.1372], ["O", "4a", 0.2353, 0.2819, 0.3884], ["O", "4a", 0.2599, 0.0609, 0.325], ["O", "4a", 0.2674, 0.0002, 0.1393], ["O", "4a", 0.2933, 0.346, 0.5771], ["O", "4a", 0.2991, 0.3955, 0.8264], ["O", "4a", 0.3274, 0.2761, 0.2994], ["O", "4a", 0.3606, 0.2174, 0.0725], ["O", "4a", 0.3899, 0.1014, 0.5468], ["O", "4a", 0.3961, 0.1578, 0.7935], ["O", "4a", 0.4192, 0.4984, 0.7338], ["O", "4a", 0.4247, 0.4381, 0.0474], ["O", "4a", 0.4516, 0.2218, 0.9824], ["O", "4a", 0.4546, 0.0368, 0.2341], ["O", "4a", 0.4542, 0.283, 0.4848], ["O", "4a", 0.4836, 0.0305, 0.3879], ["O", "4a", 0.4813, 0.4677, 0.8874], ["O", "4a", 0.4845, 0.2858, 0.6385]], "relaxed_in": "PBEsol", "starting_structure": "a measured one from the Crystallography Open Database"}, "notes_on_the_results": {"notes": ["Electronic permittivity ε∞, with the ions held: 2.71 along b, and from 2.69 to 2.73 in the plane of a and c, with a mean of 2.71. Well below the gap and above the vibrations, the mean gives a refractive index of 1.647, and the birefringence is 0.012.", "Born charges in e, as means over directions, with their range over an element's sites: Li +1.07 to +1.08, Zn +2.10 to +2.12, P +3.27 to +3.29, O −1.64 to −1.58.", "Static permittivity, with the ions free and the cell held: 5.98 along b, and from 5.62 to 6.15 in the plane of a and c, with a mean of 5.91. Of the 3.20 that the ions add to the mean, 0.15 comes from the vibration at 198 cm⁻¹ (kinetic energy 50% O and 38% Zn). The lowest vibration that adds 0.1 or more is at 157 cm⁻¹ (66% O and 23% Zn), and adds 0.12. The polar vibrations' mean frequency, weighted by what each adds and taken over inverse squares, is 240 cm⁻¹. That leaves out those under 101 cm⁻¹, which together add only 0.10.", "Optical vibrations at Γ, without the longitudinal shift, run from 48 to 1103 cm⁻¹, and number 333. The lowest one's kinetic energy is 43% Zn, 36% O and 18% P, and the highest one's 57% O and 43% P. With the field that a long polar wave brings, the highest frequency in any direction is 1113 cm⁻¹."]}, "run_times": {"this_calculation": ["Our DFT code, PBEsol DFPT Γ-point phonons, permittivity and Born charges with their ground state (112 atoms, 15 k-points, further k-points of its own for the field's response): 62 min on 16 vCPUs (Intel Xeon)."]}}